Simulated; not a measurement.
{"formula": "WMoTe2S2", "space_group": "P-6m2", "property": "electric field gradients and quadrupole couplings", "method": {"name": "r²SCAN+rVV10", "program": "dft", "known_error": "In our tests on 74 crystals, 83 quadrupole couplings of various elements lay typically 10% from the measured ones, and within 25% four times in five, though small ones can be far off."}, "notes": ["The gradients are for atoms at rest. Vzz is the tensor's principal value of largest size. A coupling is the size of eQVzz/h, for the isotope's tabulated quadrupole moment Q (Stone, IAEA, INDC(NDS)-0833, 2021).", "Spin–orbit coupling is left out, which can move the gradients at and beside W and Te. In our tests it moved some heavy elements' by next to nothing, and Bi's in Bi₂Se₃ by over half.", "We haven't compared a gradient at W with measurement, so the known error doesn't cover it."], "caution": "Some of these results are doubtful; see the notes after them.", "values": {"sites": {"W": {"Vzz_1e21_V_per_m2": -20.3, "asymmetry": 0.0}, "Mo": {"Vzz_1e21_V_per_m2": -2.44, "asymmetry": 0.0, "isotope": "95Mo", "quadrupole_coupling_size_MHz": 1.3, "highest_NQR_line_MHz": 0.39}, "Te": {"Vzz_1e21_V_per_m2": -19.6, "asymmetry": 0.0}, "S": {"Vzz_1e21_V_per_m2": -6.01, "asymmetry": 0.0, "Vzz_axis": "along c", "isotope": "33S", "quadrupole_coupling_size_MHz": 10.1, "highest_NQR_line_MHz": 5.04}}}, "structure": {"cell": {"a": 3.334, "c": 13.416}, "sites": [["W", "1a", 0, 0, 0], ["Mo", "1d", "1/3", "2/3", 0.5], ["Te", "2g", 0, 0, 0.3601], ["S", "2h", "1/3", "2/3", 0.1126]], "relaxed_in": "r²SCAN+rVV10", "starting_structure": "a calculated one from the Alexandria database"}, "ground_state": {"method": "r²SCAN+rVV10", "program": "dft", "energy_above_hull_meV_per_atom": 90, "magnetic_order": "none"}, "notes_on_the_results": {"notes": ["By Löwdin's projections, S's p orbital along the axis of Vzz holds 1.57 electrons, and the two across it 1.41 each on average. These counts move charge from anions to cations, so they compare only between sites with like neighbours, and to about 0.03 electron. In our tests an imbalance of under 0.2 electron followed the gradient poorly.", "At W, Mo and Te, a coarser mesh of k-points may change the gradient by up to a quarter, or by 0.04 × 10²¹ V/m² where it is small.", "The remaining notes are on the crystal's structure and ground state.", "The ground state's bands, in r²SCAN+rVV10, touch or overlap only slightly, and that functional can close a real gap."]}, "run_times": {"this_property": ["r²SCAN+rVV10 single point with electric field gradients (6 atoms, 3,456 k-points): 14 s on 16 vCPUs (AMD EPYC).", "r²SCAN+rVV10 single point with electric field gradients (6 atoms, 1,805 k-points): 30 s on 4 vCPUs (AMD EPYC).", "r²SCAN+rVV10 single point (6 atoms, 900 k-points): 28 s on 4 vCPUs (AMD EPYC).", "Together these used 7.6 vCPU-minutes."]}}